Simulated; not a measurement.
{"formula": "Fe2InO4", "space_group": "Cm", "property": "altermagnetism and spin splitting", "method": {"name": "r²SCAN+U (U = 2.5 eV on Fe)", "program": "dft", "known_error": "Its classing of a given order agreed with a second analysis for all 137 antiferromagnets in our tests, so it is as sure as the calculated order and structure."}, "notes": ["The remaining notes are on the crystal's structure and ground state.", "In our tests on oxides, the gap in r²SCAN with a U missed measured ones by 0.5 eV on average, and was about as often too wide as too narrow.", "r²SCAN+U can choose the wrong magnetic order, or give one to a crystal that really has none.", "With a U, an order of the d orbitals can distort a crystal far more than it really does."], "caution": "The crystal's structure or ground state is in some doubt; see the notes after the results.", "values": {"is_altermagnet": false, "largest_spin_moment_within_a_sphere_μB": 4.01}, "structure": {"cell": {"a": 10.662, "b": 6.124, "c": 6.237, "beta": 125.6}, "sites": [["Fe", "2a", 0, 0, 0], ["Fe", "2a", 0.001, 0, 0.4906], ["Fe", "4b", 0.2479, 0.2623, 0.4939], ["In", "2a", 0.366, 0, 0.1043], ["In", "2a", 0.6183, 0, 0.8717], ["O", "2a", 0.235, 0, 0.2507], ["O", "2a", 0.2352, 0, 0.6994], ["O", "2a", 0.7611, 0, 0.7471], ["O", "2a", 0.7643, 0, 0.2762], ["O", "4b", 0.0133, 0.2345, 0.2418], ["O", "4b", 0.4838, 0.2756, 0.7418]], "relaxed_in": "r²SCAN+U (U = 2.5 eV on Fe)", "starting_structure": "a guess, made by putting other elements into a known structure and scaling its cell"}, "ground_state": {"method": "r²SCAN+U", "program": "dft", "energy_above_hull_meV_per_atom": 61, "magnetic_order": "antiferromagnetic"}, "notes_on_the_results": {"notes": ["In the calculated order, spins are parallel out to 3.05 Å, and opposed in half of the Fe2–Fe3 pairs at 3.08 Å and in all of the Fe1–Fe3 pairs at 3.09 Å. An element's sites are numbered as they come in the structure. The real crystal's pattern can be another.", "It isn't an altermagnet, since a translation takes one spin's atoms to the other's, which makes the two spins' bands the same at every k-point. None of the orders that were searched is one.", "The remaining notes are on the crystal's structure and ground state.", "The crystal's relaxation began in space group Fd-3m with 14 atoms in the primitive cell, and didn't keep that symmetry.", "Started from a learned potential's guess instead, DFT relaxes the crystal into another form, with space group C2/c and 11.87 Å³ per atom, which is 5 meV per atom lower.", "Another structure of this formula, one from the Materials Project in space group C2/m, lies 12 meV per atom below the crystal.", "The lowest calculated mixture of competing phases rests on the fitted energy of Fe, with which that metal's compounds are usually off by 0.1 eV for each of its atoms, and seldom by over 0.3. Alloys and other metal-rich compounds of Fe are left out in r²SCAN+U, and one of them might lower the mixture."]}}